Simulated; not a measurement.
{"formula": "Tl2MnSnF6", "space_group": "R-3", "property": "band gap", "method": {"name": "HSE06, without phonons or spin–orbit coupling, but for the values that name the coupling", "program": "dft", "known_error": "In our tests on 44 magnetic insulators of 3d metals, HSE06 missed the measured gap, mostly an edge of absorption, by 0.7 eV on average, and was usually too wide."}, "notes": ["Whether the gap is direct is judged in the zone of the magnetic cell, which is twice as large as the crystal's primitive cell and folds its bands.", "Excitations within a partly filled d shell can absorb light far below this gap.", "That is with the moments along c, and is only an estimate, since a magnet's band edges may be other states in the two methods.", "The remaining notes are on the crystal's structure and ground state.", "r²SCAN+U can choose the wrong magnetic order, or give one to a crystal that really has none."], "values": {"band_gap_eV": 3.18, "gap_type": "indirect", "least_direct_gap_eV": 3.35, "band_gap_with_spin_orbit_eV": 3.0, "sizes_of_the_largest_moments_within_atomic_spheres_μB": {"Mn": 4.27}}, "structure": {"cell": {"a": 6.375, "c": 14.838}, "sites": [["Tl", "6c", 0, 0, 0.2428], ["Mn", "3a", 0, 0, 0], ["Sn", "3b", 0, 0, 0.5], ["F", "18f", 0.0313, 0.4606, 0.7515]], "relaxed_in": "r²SCAN+U (U = 1.7 eV on Mn)", "starting_structure": "a calculated one from the Alexandria database"}, "ground_state": {"method": "r²SCAN+U", "program": "dft", "energy_above_hull_meV_per_atom": 80, "band_gap_eV": 2.39, "band_gap_with_spin_orbit_eV": 2.2, "magnetic_order": "antiferromagnetic"}, "notes_on_the_results": {"notes": ["The gap with spin–orbit coupling is HSE06's, less the 0.18 eV that the coupling takes from the gap in r²SCAN+U on this structure."]}, "run_times": {"this_property": ["HSE06 single point with band energies (20 atoms, 24 k-points, bands at 7 k-points, spin-polarised): 2.1 min on 16 vCPUs (Intel Xeon)."]}}